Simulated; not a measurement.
{"formula": "AcPd2F8", "space_group": "Immm", "property": "plasma frequency and Fermi velocity", "method": {"name": "r²SCAN", "program": "The DFT code and BoltzTraP2 26.3.1", "known_error": "In our tests on 28 metals, its plasma frequencies missed the measured ones by 13% in the median and were mostly too high, most of all in the magnets Fe and FeSn, at 1.7 and 2.6 times the measured."}, "notes": ["BoltzTraP2 interpolated the bands from 578 irreducible k-points. The sums over the Fermi surface are at 300 K, without spin–orbit coupling. The plasma frequency is Drude's, unscreened. All electrons are taken to have one mean free path λ, which isn't calculated. Correlations that make electrons heavier are left out."], "caution": "Some of these results are doubtful; see the notes after them.", "structure": {"cell": {"a": 4.106, "b": 8.086, "c": 9.743}, "sites": [["Pd", "4i", 0, 0, 0.3689], ["Ac", "2b", 0, 0.5, 0.5], ["F", "4i", 0, 0, 0.1436], ["F", "4j", 0.5, 0, 0.3568], ["F", "8l", 0, 0.2386, 0.3636]], "relaxed_in": "r²SCAN", "starting_structure": "a calculated one from the Alexandria database"}, "values": {"plasma_frequency_eV": 2.49, "rms_fermi_velocity_1e5_m_per_s": 4.49, "resistivity_times_mean_free_path_1e-16_ohm_m2": 38.2, "lowest_plasma_frequency_eV": 0.33, "highest_plasma_frequency_eV": 4.28, "resistivity_times_mean_free_path_along_best_axis_1e-16_ohm_m2": 13.0, "resistivity_times_mean_free_path_along_worst_axis_1e-16_ohm_m2": null}, "ground_state": {"method": "r²SCAN", "program": "dft", "energy_above_hull_meV_per_atom": 84, "magnetic_order": "none"}, "notes_on_the_results": {"notes": ["The plasma frequency is 4.28 eV along a, 0.39 along b and 0.33 along c, with a root mean square of 2.49. On their own k-mesh, these sums have 0.17 states per eV and atom at the Fermi level.", "The resistivity times λ is 13.0 × 10⁻¹⁶ Ω m² along a, 938 along b and 2100 along c, with a harmonic mean of 38.2. A product of over 999 isn't given as a value, since it is only rough, and the k-mesh's noise can make it far too low.", "Its free electrons move almost only along one direction. Such a metal often opens a gap by a Peierls distortion, which needs a larger cell or less symmetry than the relaxation allows.", "The remaining notes are on the crystal's structure and ground state.", "The crystal's relaxation began in space group P-1 with 11 atoms in the primitive cell, and ended within 0.03 Å of the higher symmetry of space group Immm.", "In our runs, under 1% of the halogen-rich crystals that began from a measured structure were metals without moments. So the real crystal may distort, split its valences or take moments, and have a gap, though HSE06 seldom opened one in such a metal's own structure."]}, "run_times": {"this_property": ["r²SCAN single point with band energies, 5 runs (11 atoms, 288 k-points): from 14 s (bands at 98 k-points) to 47 s (bands at 578 k-points) on 16 vCPUs, summing to 2.1 min.", "BoltzTraP2, band interpolation and Boltzmann transport, 3 runs (11 atoms, 2 bands): from 3 s (98 irreducible k-points) to 3 s (578 irreducible k-points) on 4 vCPUs, summing to 9 s.", "Together these used 34 vCPU-minutes."]}}